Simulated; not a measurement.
{"formula": "BiFePaO6", "space_group": "Cmm2", "property": "magnetic ordering temperature, exchange couplings and magnons", "method": {"name": "r²SCAN+U (U = 2.5 eV on Fe) fit to collinear orders' energies, with a classical Monte Carlo", "program": "The DFT code and UppASD 6.0.2", "known_error": "On oxides and fluorides with a U it was mostly too low, and came within a quarter of the measured ordering temperature for 7 of 9 in our first test but only 1 of 11 in a second, where it gave 0.1 to 2 times the measured one, and it was far too high for a ferromagnetic iodide."}, "notes": ["These values belong to the calculated collinear order, which may well not be the real one, and another order would have others.", "The couplings are from the energies of collinear orders, with the relaxed crystal held. 17 runs were made, in cells of up to 72 atoms. The k-meshes have 18 to 36 points.", "The model leaves out anisotropy, which can hold a collinear order against a small gain.", "The Curie–Weiss temperature is much rougher than an ordering temperature, and can have the wrong sign where couplings compete.", "A coupling's neighbours are the number of such pairs that an atom of its first site has, on average.", "With the same couplings, quantum spins S would have mean-field and Curie–Weiss temperatures (S + 1)/S times as large as these classical ones.", "With a U the couplings and magnons may still be too strong. Classical spins order too low, which can hide that in the temperature.", "An element's sites are numbered as they come in the structure.", "The values leave out spin–orbit coupling.", "The remaining notes are on the crystal's structure and ground state.", "Few compounds of Pa have been made, so a missing competing phase is likelier than usual.", "In our tests on oxides, the gap in r²SCAN with a U missed measured ones by 0.5 eV on average, and was about as often too wide as too narrow.", "r²SCAN+U can choose the wrong magnetic order, or give one to a crystal that really has none."], "caution": "Some of these results are doubtful; see the notes after them.", "structure": {"cell": {"a": 6.923, "b": 7.1, "c": 10.073}, "sites": [["Bi", "2a", 0, 0, 0], ["Bi", "2b", 0, 0.5, 0.4988], ["Fe", "2a", 0, 0, 0.3356], ["Fe", "2b", 0, 0.5, 0.8352], ["Pa", "2a", 0, 0, 0.6679], ["Pa", "2b", 0, 0.5, 0.1647], ["O", "4d", 0.2898, 0, 0.3176], ["O", "4d", 0.3057, 0, 0.6931], ["O", "4d", 0.3069, 0, 0.9929], ["O", "4e", 0, 0.1766, 0.4916], ["O", "4e", 0, 0.1866, 0.1629], ["O", "4e", 0, 0.2021, 0.8438]], "relaxed_in": "r²SCAN+U (U = 2.5 eV on Fe)", "starting_structure": "a calculated one from the Alexandria database"}, "values": {"curie_temperature_K": null, "mean_field_temperature_K": null, "curie_weiss_temperature_K": -31, "model_keeps_the_order": false, "magnon_bandwidth_meV": null, "mean_spins_with_what_they_induce_μB": {"Fe1": 5.0, "Fe2": 5.0}, "chief_couplings": [{"pair": "Fe1–Fe1", "distance_Å": 4.96, "neighbours": 4, "spins": "parallel", "J_meV": -0.93}, {"pair": "Fe1–Fe1", "distance_Å": 6.92, "neighbours": 2, "spins": "parallel", "J_meV": -1.47}, {"pair": "Fe2–Fe2", "distance_Å": 4.96, "neighbours": 4, "spins": "parallel", "J_meV": 0.1}, {"pair": "Fe2–Fe2", "distance_Å": 6.92, "neighbours": 2, "spins": "parallel", "J_meV": -2.55}, {"pair": "Fe1–Fe2", "distance_Å": 6.11, "neighbours": 2, "spins": "opposed", "J_meV": -0.6}, {"pair": "Fe1–Fe2", "distance_Å": 6.11, "neighbours": 2, "spins": "opposed", "J_meV": -0.09}, {"pair": "Fe1–Fe2", "distance_Å": 6.16, "neighbours": 2, "spins": "opposed", "J_meV": -0.57}, {"pair": "Fe1–Fe2", "distance_Å": 6.16, "neighbours": 2, "spins": "opposed", "J_meV": 0.04}]}, "ground_state": {"method": "r²SCAN+U", "program": "dft", "energy_above_hull_meV_per_atom": 129, "magnetic_order": "ferrimagnetic"}, "notes_on_the_results": {"notes": ["They are fitted to E = −Σ J e·e over pairs of unit vectors, so a positive J favours parallel spins. There are 8 couplings, out to 6.9 Å, which take in those of longer bonds. The fit misses the energies by 0.04 meV per spin, where those energies span 6.1 meV per spin. One of the orders lies 3.7 meV per spin below the calculated order.", "All of one atom's couplings add up to: Fe1 −4.20, Fe2 −2.26 meV. In such a sum each counts as positive where it favours this order. In the model, parallel spins lie 2.5 meV per spin above this order, with the structure held.", "Cooled in UppASD, the model ends in a spiral or canted state, 4.3 meV per spin below this order. In that state the Fe2–Fe2 pairs at 6.92 Å that are parallel in this order have a mean cosine of −0.90, and the Fe1–Fe1 pairs at 6.92 Å that are parallel in this order have a mean cosine of −0.90.", "In a classical Monte Carlo (UppASD) the cooled state orders at 9.8 K, against 22 K in mean field. Since that state isn't the collinear order that was calculated, neither of its temperatures is given as a value.", "The remaining notes are on the crystal's structure and ground state.", "The crystal's relaxation began in space group P4_2nm with 18 atoms in the primitive cell, and didn't keep that symmetry.", "Its opposed Fe moments are equal, as in an antiferromagnet, and it counts as ferrimagnetic only because no symmetry relates their sites.", "Against the structure on which the magnetic orders were first compared, the lowest one's relaxation strains the crystal by up to 1.3% and shifts atoms by up to 0.18 Å."]}, "run_times": {"this_property": ["r²SCAN+U single point, 17 runs (spin-polarised): from 55 s (36 atoms, 36 k-points) to 6.7 min (72 atoms, 20 k-points) on 16 vCPUs, summing to 56 min.", "UppASD, classical Heisenberg Monte Carlo temperature scan with the model's ground state (4 spins and 28 couplings per cell, supercells of some thousands of spins): 59 s on 16 vCPUs (AMD EPYC).", "Together these used 15 vCPU-hours."]}}